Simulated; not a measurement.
{"formula": "SCl2", "space_group": "P2_12_12_1", "property": "orbital make-up of the electronic states", "method": {"name": "r²SCAN+rVV10, with Löwdin's projections of the states", "program": "our DFT code", "known_error": "In our tests on 61 crystals, our DFT code and VASP agreed within 0.05 eV on a centre and 1 point on a share nine times in ten, but another choice of orbitals often changes a share by 10 to 60% of itself, and typically moves a centre by 0.1 eV, or by 0.3 for an early metal's d and 0.7 for a metal's p."}, "notes": ["Our DFT code projects the states on free atoms' orbitals, made orthogonal by Löwdin's method, and our own script averages over energy, so counts and shares are approximate.", "A shell's centre is the mean energy of the middle 80% of its filled states, over all its element's atoms, and its marks are the means around their 10% and 90% points. Its count includes its share of the bonds, so a formally empty shell has one too.", "Energies are from the valence-band top, and states are counted down to −17 eV. A shell may have gaps between its marks, so its centre is a mean and needn't be a level. Weight in a distant band can pull a mark far out, and the centre too.", "The shares of the highest filled and the lowest empty state are means over any states that are degenerate with them. Those within 0.3 eV can differ, since a flatter band nearby can outweigh that state.", "The rest of the states lies in shells that aren't named, such as most elements' outer s, or in no orbital, as between the atoms.", "The remaining notes are on the crystal's structure and ground state.", "In a crystal of molecules, the gap in r²SCAN+rVV10 was typically 35 to 45% narrower than by G₀W₀ in our tests."], "caution": "The crystal's structure or ground state is in some doubt; see the notes after the results.", "values": {"filled_shells": {"S 3p": {"electrons_per_atom": 3.7, "centre_eV": -3.62, "lower_mark_eV": null, "upper_mark_eV": -0.1}, "Cl 3p": {"electrons_per_atom": 5.1, "centre_eV": -3.46, "lower_mark_eV": -6.5, "upper_mark_eV": -1.4}}, "shares_within_0.3_eV_of_the_valence_band_top_percent": {"S 3p": 59, "Cl 3p": 39, "the rest": 2}, "shares_within_0.3_eV_of_the_conduction_band_bottom_percent": {"S 3p": 44, "Cl 3p": 40, "the rest": 16}, "shares_of_the_highest_filled_state_percent": {"S 3p": 53, "Cl 3p": 45, "the rest": 2}, "shares_of_the_lowest_empty_state_percent": {"S 3p": 43, "Cl 3p": 40, "the rest": 17}}, "structure": {"cell": {"a": 3.935, "b": 9.08, "c": 16.913}, "sites": [["S", "4a", 0.1292, 0.2088, 0.3552], ["S", "4a", 0.2342, 0.3031, 0.8096], ["Cl", "4a", 0.0227, 0.52, 0.0917], ["Cl", "4a", 0.0288, 0.2974, 0.921], ["Cl", "4a", 0.0585, 0.4982, 0.7669], ["Cl", "4a", 0.0684, 0.8646, 0.0734]], "relaxed_in": "r²SCAN+rVV10", "starting_structure": "a calculated one from the Materials Project"}, "ground_state": {"method": "r²SCAN+rVV10", "program": "our DFT code", "energy_above_hull_meV_per_atom": 61, "magnetic_order": "none"}, "notes_on_the_results": {"notes": ["Part of S 3p lies far down, among the s bands, which pull its lower mark down to −8.8 eV, so that isn't given as a value.", "The remaining notes are on the crystal's structure and ground state.", "The crystal's relaxation moved far from the starting structure."]}, "run_times": {"this_property": ["Our DFT code, r²SCAN+rVV10 single point with density of states (24 atoms, 63 k-points, 336-point k-mesh for the density of states): 1.8 min on 16 vCPUs (Intel Xeon)."]}}